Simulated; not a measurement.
{"formula": "C6H4Cl2N2NiO", "space_group": "P2/c", "property": "phonon spectrum", "method": {"name": "harmonic phonons by finite displacements in r²SCAN+rVV10", "program": "The DFT code for the forces and phonopy 4.13 for the interpolation, with our own scripts for the force constants and sums", "known_error": "In our tests of r²SCAN on magnetic insulators, mostly with a U, the highest optical frequency at Γ, without any longitudinal shift, was typically 1% from the measured one and at worst 35% (17 crystals), and the entropy, which lacks the spins' part, up to 22% too low (4)."}, "notes": ["The force constants are from frozen waves at 8 distinct wavevectors, on a superlattice that is at least 6 Å across.", "The LO–TO splitting is from Born charges and ε∞ found by perturbation theory with PBEsol+U, on the crystal as relaxed in PBEsol+U, with a U of 6.2 eV on Ni, so the longitudinal modes and the highest frequency are less sure than the rest.", "The sums over the modes are given whether or not the crystal survives to each temperature, and leave out anharmonicity, thermal expansion and the spins' part.", "An instability between the calculated wavevectors could be missed, as could a weak one to a uniform strain.", "The Debye temperature is that of a Debye spectrum with the same mean frequency, and can lie far from the usual one, which rests on the sound waves.", "The dispersion's lines are in the reciprocal axes of the conventional cell, and run from Γ up to the wave that doubles the primitive cell. A point with * is interpolated, which is least sure for the lowest branches, and can make a real mode imaginary. At ζ = 0 the longitudinal modes have their shift for that direction. On a superlattice under 10 Å across, a low mode with * can be off by half or more, as one was in our test of HfVGe. Only the lowest and the highest modes are listed, and … stands for the rest.", "Wavevectors q are in the reciprocal axes of the conventional cell.", "The remaining notes are on the crystal's structure and ground state.", "Without a U, the gap in r²SCAN+rVV10 of a compound with moments on an open d shell can be several times too narrow.", "r²SCAN+rVV10 can choose the wrong magnetic order, or give one to a crystal that really has none."], "caution": "Some of these results are doubtful; see the notes after them.", "structure": {"cell": {"a": 3.496, "b": 8.856, "c": 11.833, "beta": 95.26}, "sites": [["Ni", "2a", 0, 0, 0], ["C", "4g", 0.0283, 0.249, 0.1908], ["C", "4g", 0.0378, 0.4847, 0.6917], ["C", "4g", 0.0674, 0.3854, 0.131], ["O", "2e", 0, 0.02, 0.25], ["N", "4g", 0.0391, 0.1066, 0.157], ["H", "4g", 0.072, 0.3763, 0.6514], ["H", "4g", 0.1258, 0.3835, 0.043], ["Cl", "4g", 0.4848, 0.1646, 0.9375]], "relaxed_in": "r²SCAN+rVV10", "starting_structure": "a measured one from the Crystallography Open Database"}, "values": {"has_imaginary_modes": null, "highest_frequency_cm-1": 3227, "optical_frequencies_at_gamma_cm-1": [39, 60, 64, 69, 101, 112, 121, 124, 128, 143, 146, 150, 155, 156, 173, 174, 177, 184, 186, 204, 220, 221, 226, 232, 238, 248, 251, 272, 276, 302, 314, 440, 443, 465, 469, 548, 552, 552, 554, 612, 614, 633, 634, 751, 757, 777, 778, 784, 786, 857, 861, 920, 920, 945, 946, 955, 955, 980, 982, 1007, 1010, 1018, 1024, 1072, 1074, 1163, 1165, 1188, 1195, 1287, 1294, 1392, 1392, 1396, 1398, 1434, 1436, 1478, 1481, 1553, 1554, 1576, 1576, 1641, 1642, 3178, 3179, 3186, 3186, 3225, 3226, 3226, 3227], "frequencies_at_zone_boundary_cm-1": {"q = (0, 1/2, 0)": [18, 39, 52, 57, 60, 61, 70, 95, 101, 116, 118, 119, 138, 145, 155, 160, 163, 174, 175, 175, 183, 184, 204, 218, 221, 228, 232, 238, 248, 252, 273, 282, 301, 316, 440, 443, 462, 471, 548, 550, 553, 553, 611, 614, 633, 635, 751, 757, 777, 778, 785, 786, 858, 861, 920, 921, 944, 945, 955, 956, 980, 982, 1006, 1010, 1018, 1024, 1072, 1074, 1165, 1165, 1188, 1195, 1287, 1294, 1392, 1393, 1396, 1399, 1435, 1436, 1479, 1480, 1553, 1554, 1576, 1577, 1642, 1642, 3178, 3178, 3186, 3187, 3225, 3226, 3226, 3227], "q = (0, 0, 1/2)": [25, 25, 36, 36, 70, 70, 75, 75, 118, 118, 120, 120, 141, 141, 153, 153, 170, 170, 174, 174, 188, 188, 217, 217, 222, 222, 234, 234, 251, 251, 275, 275, 308, 308, 442, 442, 467, 467, 551, 551, 552, 552, 613, 613, 634, 634, 754, 754, 778, 778, 785, 785, 859, 859, 920, 920, 946, 946, 955, 955, 981, 981, 1009, 1009, 1020, 1020, 1073, 1073, 1165, 1165, 1191, 1191, 1291, 1291, 1392, 1392, 1397, 1397, 1435, 1435, 1479, 1479, 1554, 1554, 1576, 1576, 1641, 1641, 3178, 3178, 3186, 3186, 3226, 3226, 3227, 3227], "q = (0, 1/2, 1/2)": [38, 38, 44, 44, 62, 62, 82, 82, 108, 108, 126, 126, 141, 141, 150, 150, 169, 169, 176, 176, 186, 186, 214, 214, 222, 222, 234, 234, 252, 252, 277, 277, 309, 309, 442, 442, 466, 466, 551, 551, 552, 552, 613, 613, 634, 634, 754, 754, 778, 778, 785, 785, 859, 859, 921, 921, 945, 945, 955, 955, 981, 981, 1009, 1009, 1020, 1020, 1073, 1073, 1166, 1166, 1191, 1191, 1291, 1291, 1393, 1393, 1398, 1398, 1435, 1435, 1479, 1479, 1553, 1553, 1576, 1576, 1643, 1643, 3179, 3179, 3187, 3187, 3226, 3226, 3227, 3227], "q = (1/2, 1/2, 0)": [69, 85, 96, 100, 103, 109, 117, 129, 131, 137, 146, 157, 157, 171, 172, 173, 177, 182, 189, 194, 194, 200, 203, 232, 240, 244, 246, 246, 249, 250, 265, 266, 315, 326, 453, 453, 461, 471, 547, 549, 556, 559, 616, 620, 632, 633, 768, 770, 780, 782, 784, 784, 869, 871, 918, 918, 941, 942, 950, 951, 987, 987, 1004, 1009, 1020, 1026, 1065, 1068, 1161, 1163, 1186, 1191, 1286, 1292, 1386, 1387, 1395, 1397, 1434, 1435, 1475, 1478, 1550, 1551, 1572, 1573, 1639, 1640, 3178, 3178, 3185, 3186, 3226, 3226, 3227, 3227], "q = (1/2, 0, 0)": [70, 83, 88, 104, 109, 116, 118, 121, 137, 142, 147, 157, 160, 172, 174, 174, 178, 179, 184, 184, 192, 196, 215, 229, 240, 241, 244, 246, 246, 254, 266, 267, 315, 332, 453, 453, 463, 469, 546, 550, 557, 558, 617, 619, 632, 633, 768, 771, 780, 782, 784, 784, 868, 871, 918, 918, 941, 942, 950, 951, 987, 987, 1005, 1009, 1020, 1025, 1065, 1068, 1161, 1163, 1186, 1191, 1286, 1292, 1386, 1387, 1395, 1397, 1433, 1436, 1475, 1478, 1550, 1551, 1572, 1573, 1639, 1640, 3178, 3178, 3185, 3185, 3226, 3226, 3227, 3227], "q = (1/2, 0, 1/2)": [81, 81, 95, 95, 107, 107, 132, 132, 139, 139, 141, 141, 159, 159, 178, 178, 181, 181, 183, 183, 204, 204, 214, 214, 240, 240, 244, 244, 252, 252, 266, 266, 324, 324, 453, 453, 466, 466, 549, 549, 557, 557, 618, 618, 632, 632, 769, 769, 782, 782, 784, 784, 870, 870, 918, 918, 942, 942, 950, 950, 987, 987, 1008, 1008, 1022, 1022, 1067, 1067, 1162, 1162, 1188, 1188, 1289, 1289, 1386, 1386, 1396, 1396, 1434, 1434, 1476, 1476, 1550, 1550, 1572, 1572, 1639, 1639, 3178, 3178, 3185, 3185, 3226, 3226, 3227, 3227], "q = (1/2, 1/2, 1/2)": [84, 84, 92, 92, 104, 104, 132, 132, 136, 136, 142, 142, 155, 155, 177, 177, 183, 183, 191, 191, 202, 202, 215, 215, 244, 244, 245, 245, 251, 251, 266, 266, 321, 321, 453, 453, 466, 466, 548, 548, 557, 557, 618, 618, 632, 632, 769, 769, 782, 782, 784, 784, 870, 870, 918, 918, 942, 942, 951, 951, 987, 987, 1007, 1007, 1022, 1022, 1066, 1066, 1162, 1162, 1188, 1188, 1289, 1289, 1386, 1386, 1396, 1396, 1434, 1434, 1476, 1476, 1550, 1550, 1572, 1572, 1639, 1639, 3178, 3178, 3185, 3185, 3226, 3226, 3227, 3227]}, "dispersion_cm-1": {"(ζ, 0, 0)": {"ζ = 0": [0, 0, 0, 39, 60, 64, 71, 101, 112, 121, 124, 128, 143, 146, 150, 155, 156, "…", 3186, 3225, 3226, 3226, 3227], "ζ = 1/4*": [44, 48, 78, 93, 96, 102, 104, 111, 114, 122, 135, 142, 150, 152, 156, "…", 3186, 3226, 3226, 3227, 3227], "ζ = 1/2": [70, 83, 89, 104, 109, 116, 118, 121, 137, 142, 147, 157, 160, 172, 174, "…", 3185, 3185, 3226, 3226, 3227, 3227]}, "(0, ζ, 0)": {"ζ = 0": [0, 0, 0, 39, 60, 64, 69, 101, 112, 121, 125, 128, 143, 146, 150, 155, 156, "…", 3187, 3225, 3226, 3226, 3227], "ζ = 1/4*": [12, 26, 37, 48, 60, 63, 67, 101, 105, 120, 122, 123, 139, 145, 155, "…", 3187, 3225, 3226, 3226, 3227], "ζ = 1/2": [18, 39, 52, 57, 60, 61, 70, 95, 101, 116, 118, 119, 138, 145, 155, "…", 3187, 3225, 3226, 3226, 3227]}, "(0, 0, ζ)": {"ζ = 0": [0, 0, 0, 39, 62, 64, 69, 101, 112, 121, 124, 128, 143, 146, 150, 155, 157, "…", 3186, 3225, 3226, 3227, 3227], "ζ = 1/4*": [13, 19, 34, 35, 58, 67, 69, 100, 107, 120, 124, 124, 141, 144, 148, "…", 3186, 3225, 3226, 3227, 3227], "ζ = 1/2": [25, 25, 36, 36, 70, 70, 75, 75, 118, 118, 120, 120, 141, 141, 153, 153, 170, 170, 174, 174, 188, 188, 217, 217, 222, 222, 234, 234, 251, 251, "…", 1641, 1641, 3178, 3178, 3186, 3186, 3226, 3226, 3227, 3227]}}, "density_of_states": {"bin_width_cm-1": 200, "percent_of_modes": [22, 13, 8, 10, 10, 10, 6, 8, 2, 0, 0, 0, 0, 0, 0, 4, 4]}, "mean_frequency_cm-1": 901, "mean_frequency_by_element_cm-1": {"Ni": 189, "C": 870, "O": 592, "N": 712, "H": 1657, "Cl": 183}, "debye_temperature_of_the_mean_frequency_K": 1729, "widest_gap_cm-1": 1535, "branch_groups": [{"branches": 32, "range_cm-1": [0, 285], "kinetic_energy_percent": {"Cl": 37, "C": 27, "Ni": 19}}, {"branches": 2, "range_cm-1": [301, 332], "kinetic_energy_percent": {"N": 59, "C": 27}}, {"branches": 2, "range_cm-1": [440, 453], "kinetic_energy_percent": {"C": 63, "H": 29}}, {"branches": 2, "range_cm-1": [461, 471], "kinetic_energy_percent": {"C": 48, "N": 26, "O": 18}}, {"branches": 4, "range_cm-1": [546, 559], "kinetic_energy_percent": {"C": 65, "N": 16, "H": 12}}, {"branches": 2, "range_cm-1": [611, 620], "kinetic_energy_percent": {"N": 55, "O": 28, "C": 14}}, {"branches": 2, "range_cm-1": [632, 635], "kinetic_energy_percent": {"C": 70, "N": 16}}, {"branches": 6, "range_cm-1": [751, 786], "kinetic_energy_percent": {"C": 58, "H": 33}}, {"branches": 2, "range_cm-1": [857, 871], "kinetic_energy_percent": {"H": 63, "C": 36}}, {"branches": 2, "range_cm-1": [918, 921], "kinetic_energy_percent": {"N": 38, "C": 35, "O": 22}}, {"branches": 4, "range_cm-1": [941, 956], "kinetic_energy_percent": {"N": 60, "C": 24, "O": 13}}, {"branches": 2, "range_cm-1": [980, 987], "kinetic_energy_percent": {"H": 75, "C": 25}}, {"branches": 2, "range_cm-1": [1004, 1010], "kinetic_energy_percent": {"H": 49, "C": 45}}, {"branches": 2, "range_cm-1": [1018, 1026], "kinetic_energy_percent": {"H": 64, "C": 33}}, {"branches": 2, "range_cm-1": [1065, 1075], "kinetic_energy_percent": {"O": 54, "N": 24, "C": 21}}, {"branches": 2, "range_cm-1": [1161, 1166], "kinetic_energy_percent": {"H": 76, "C": 22}}, {"branches": 2, "range_cm-1": [1186, 1195], "kinetic_energy_percent": {"H": 87}}, {"branches": 2, "range_cm-1": [1286, 1294], "kinetic_energy_percent": {"C": 47, "H": 44}}, {"branches": 4, "range_cm-1": [1386, 1399], "kinetic_energy_percent": {"C": 44, "H": 33, "N": 23}}, {"branches": 2, "range_cm-1": [1433, 1436], "kinetic_energy_percent": {"C": 70, "H": 18, "N": 11}}, {"branches": 2, "range_cm-1": [1475, 1481], "kinetic_energy_percent": {"C": 84, "H": 14}}, {"branches": 2, "range_cm-1": [1550, 1554], "kinetic_energy_percent": {"C": 74, "H": 14, "N": 12}}, {"branches": 2, "range_cm-1": [1572, 1577], "kinetic_energy_percent": {"C": 89}}, {"branches": 2, "range_cm-1": [1639, 1643], "kinetic_energy_percent": {"C": 88, "H": 10}}, {"branches": 2, "range_cm-1": [3178, 3179], "kinetic_energy_percent": {"H": 92}}, {"branches": 2, "range_cm-1": [3185, 3187], "kinetic_energy_percent": {"H": 92}}, {"branches": 4, "range_cm-1": [3225, 3227], "kinetic_energy_percent": {"H": 92}}], "zero_point_energy_meV_per_atom": 167.6, "vibrational_free_energy_meV_per_atom": {"50 K": 167, "100 K": 166, "200 K": 160, "298 K": 148, "600 K": 91, "1000 K": -26}, "vibrational_entropy_J_per_K_mol_atoms": {"50 K": 1.2, "100 K": 3.8, "200 K": 8.8, "298 K": 12.9, "600 K": 23.2, "1000 K": 33.0}, "isochoric_heat_capacity_J_per_K_mol_atoms": {"50 K": 2.3, "100 K": 5.5, "200 K": 9.1, "298 K": 11.8, "600 K": 17.5, "1000 K": 20.9}, "isochoric_specific_heat_at_298_K_J_per_g_K": 0.755, "mean_on_site_force_constant_N_per_m": {"Ni": 142, "C": 804, "O": 460, "N": 566, "H": 231, "Cl": 78}, "rms_displacement_along_one_axis_at_298_K_Å": null, "rms_displacement_along_one_axis_at_0_K_Å": null, "rms_displacement_by_axis_at_298_K_Å": null}, "ground_state": {"method": "r²SCAN+rVV10", "program": "dft", "energy_above_hull_meV_per_atom": 385, "magnetic_order": "antiferromagnetic"}, "notes_on_the_results": {"notes": ["The optical frequencies at Γ are without the shift of the longitudinal modes, which takes none above the highest.", "The zone's boundary is listed only where a wave doubles the cell. The softest mode there has 35% of its kinetic energy on Cl, 30% on Ni, 14% on N and 13% on O, and moves the atoms mostly along a. O moves furthest.", "A mode at Γ or on the zone's boundary is too soft, beside the calculation's noise, to be sure of its frequency or that it's real, so the displacements are unsettled and may be far off, and the sums at 50 to 200 K are less sure than the rest.", "The forces are those of its calculated antiferromagnetic order at 0 K."]}, "run_times": {"this_property": ["r²SCAN+rVV10 single point, 229 runs (spin-polarised): from 26 s (32 atoms, 64 k-points) to 87 s (64 atoms, 32 k-points) on 16 vCPUs (AMD EPYC), summing to 3.2 h.", "PBEsol+U single point (32 atoms, 36 k-points, spin-polarised): 11 s on 16 vCPUs (AMD EPYC).", "PBEsol+U relaxation, 2 runs (32 atoms, spin-polarised): 27 s (96 k-points, 2 steps) and 34 s (36 k-points, 13 steps) on 16 vCPUs (AMD EPYC).", "PBEsol+U single point with band energies, 2 runs (32 atoms, 96 k-points, spin-polarised): 26 s (bands at 51 k-points) and 35 s (bands at 106 k-points) on 16 vCPUs (AMD EPYC).", "PBEsol+U DFPT permittivity and Born charges with their ground state (32 atoms, 48 k-points, further k-points of its own for the field's response, spin-polarised): 1.9 min on 16 vCPUs (AMD EPYC).", "phonopy, phonon spectrum and thermal properties from given force constants (32 atoms): 13 s on 4 vCPUs (AMD EPYC).", "phonopy, phonon density of states from given force constants (32 atoms): 4 s on 4 vCPUs (AMD EPYC).", "phonopy, phonon dispersion from given force constants (32 atoms): 3 s on 4 vCPUs (AMD EPYC).", "Together these used 52 vCPU-hours."]}}